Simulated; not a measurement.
{"formula": "NH4B6PO10(OH)4·H2O", "space_group": "P-1", "property": "effective masses", "method": {"name": "r²SCAN+rVV10 without spin–orbit coupling or phonons, as the bare bands' conductivity masses, averaged over each edge's carriers at 300 K", "program": "The DFT code and BoltzTraP2 26.3.1", "known_error": "We have no test on bands as narrow as its holes', whose masses depend strongly on the functional, and whose real carriers often hop as small polarons, while in our tests the electrons' masses of 12 semiconductors were 8% off HSE06's."}, "notes": ["A carrier's mass is the harmonic mean over directions.", "The distance to the next band is the least at one k-point, among the states within 0.1 eV of the edge.", "A density-of-states mass gives the effective density of states at 300 K, and can lie under the conductivity mass where a band isn't parabolic.", "Values are capped at 50 mₑ. A heavier mass is only rough, and the interpolation's noise can make it far too light.", "The remaining notes are on the crystal's structure and ground state.", "The gap in r²SCAN+rVV10 is typically 20 to 30% too narrow, by our tests."], "values": {"electron_mass_mₑ": 0.6, "electron_masses_by_direction_mₑ": {"at 25° from a": 0.53, "at 18° from c": 0.63, "at 24° from [1−10]": 0.67}, "electron_density_of_states_mass_mₑ": 0.6, "effective_density_of_conduction_states_at_300_K_per_cm3": 1.2e+19, "conduction_bottom_at": "Γ", "distance_to_the_next_conduction_band_eV": 1.29, "hole_mass_mₑ": "over 50", "hole_masses_by_direction_mₑ": {"at 2° from c": 18, "at 8° from [1−10]": "over 50", "at 17° from [11−1]": "over 50"}, "hole_density_of_states_mass_mₑ": 15, "effective_density_of_valence_states_at_300_K_per_cm3": 1.5e+21, "valence_top_at": "Γ", "distance_to_the_next_valence_band_eV": 0.06}, "structure": {"cell": {"a": 7.876, "b": 9.092, "c": 9.866, "alpha": 69.51, "beta": 71.36, "gamma": 68.33}, "sites": [["N", "2i", 0.1387, 0.1287, 0.3523], ["H", "2i", 0.0269, 0.105, 0.3379], ["H", "2i", 0.0898, 0.1873, 0.4351], ["H", "2i", 0.1405, 1.0163, 0.7222], ["H", "2i", 0.1442, 0.5819, 0.4884], ["H", "2i", 0.1341, 0.5858, 0.8551], ["H", "2i", 0.1966, 0.2009, 0.2557], ["H", "2i", 0.2391, 0.0209, 0.3831], ["H", "2i", 0.2865, 0.8732, 0.6588], ["H", "2i", 0.333, 0.3331, 0.0013], ["H", "2i", 0.3947, 0.36, 0.3448], ["B", "2i", 0.0483, 0.7816, 0.0385], ["B", "2i", 0.0883, 0.6615, 0.2924], ["B", "2i", 0.2222, 0.4963, 0.1186], ["B", "2i", 0.2732, 0.4326, 0.7293], ["B", "2i", 0.4446, 0.2831, 0.5445], ["B", "2i", 0.4999, 0.1599, 0.7969], ["P", "2i", 0.2632, 0.9767, 0.0082], ["O", "2i", -0.0122, 0.7804, 0.1944], ["O", "2i", 0.0606, 0.6745, 0.4312], ["O", "2i", 0.1092, 0.1335, 0.0373], ["O", "2i", 0.1309, 0.6184, 0.0166], ["O", "2i", 0.143, 0.5704, 0.759], ["O", "2i", 0.1683, 0.9578, 0.6488], ["O", "2i", 0.1911, 0.8724, 0.9602], ["O", "2i", 0.2165, 0.5221, 0.2511], ["O", "2i", 0.3053, 0.417, 0.5873], ["O", "2i", 0.3217, 0.3449, 0.0996], ["O", "2i", 0.3252, 0.878, 0.155], ["O", "2i", 0.3714, 0.3125, 0.8287], ["O", "2i", 0.4241, 0.0177, 0.8813], ["O", "2i", 0.4798, 0.2722, 0.4037], ["O", "2i", 0.4533, 0.8332, 0.3584]], "relaxed_in": "r²SCAN+rVV10", "starting_structure": "a measured one from the Crystallography Open Database"}, "ground_state": {"method": "r²SCAN+rVV10", "program": "dft", "energy_above_hull_meV_per_atom": 1, "magnetic_order": "none"}, "notes_on_the_results": {"notes": ["Holes, whose edge lies at Γ: 18.5 mₑ at 2° from c, 250 at 8° from [1−10] and 570 at 17° from [11−1], with a harmonic mean of 50. Their density-of-states mass, with all bands and valleys, is 15.4 mₑ. At the edge's own wavevector, the next band lies 0.15 eV lower. Among the states within 0.1 eV of the edge, that vertical distance falls to about 0.06 eV.", "The remaining notes are on the crystal's structure and ground state.", "Its volume ends 6% smaller than in the measured structure from which it began. The calculation leaves out thermal and zero-point expansion."]}, "run_times": {"this_property": ["r²SCAN+rVV10 single point with band energies, 5 runs (66 atoms, 3×3×3 k-mesh): from 24 s (bands at 51 k-points) to 69 s (bands at 320 k-points) on 16 vCPUs (AMD EPYC), summing to 4.3 min.", "BoltzTraP2, band interpolation and Boltzmann transport (66 atoms, 8 bands, 444 irreducible k-points): 5 s on 4 vCPUs (Intel Xeon).", "Together these used 69 vCPU-minutes."]}}